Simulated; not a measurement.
{"series": "One layer on HfSe₂, antiparallel, on a common lattice", "what_changes": "the upper layer", "about": "These values are gathered from the members' own records, and the series may have further members that aren't given here. A pair of members is compared in the methods that have both. The methods disagree on it if two put it in opposite orders, each by more than any stated margin, and it's otherwise too close to tell if one is within that margin. Signs are counted likewise. A percentage is null where the mean size is within the margin. Agreement between methods doesn't show that they're right.", "quantities": [{"quantity": "the size of the change in the potential's step between the two hollow stackings, in mV", "methods_and_checks": ["Plane-wave PAW DFT in VASP, for free-standing layers with static nuclei, each in its method's own structure. Any values in HSE06 or the RPA are instead single points on the r²SCAN+rVV10 structures. Each layer's type of structure is assumed, and it may never have been made in that form. r²SCAN+rVV10's steps are 10% off measured ones in bilayers and 20% in thicker stacks, for BN and dichalcogenides. It puts MoS₂'s above those of WS₂, MoSe₂ and WSe₂, where the one study of all four puts it lowest. Barriers, binding energies and gaps weren't checked against measurements, and the one wall's width that was is 51% too large. "], "members": [{"member": "CdCl₂", "r²SCAN+rVV10": 14.0, "LDA": 52.0, "HSE06-D3(BJ)": 8.7}, {"member": "CdI₂-type ZnBr₂", "note": "Its own record lists a doubt.", "r²SCAN+rVV10": 49.5, "LDA": 105.2, "HSE06-D3(BJ)": 40.5}, {"member": "GaSe-type AlSe", "r²SCAN+rVV10": 66.1, "LDA": 114.7, "HSE06-D3(BJ)": 55.3}, {"member": "GaSe-type GaInS₂ (S–Ga–In–S from the bottom)", "r²SCAN+rVV10": 53.7, "LDA": 108.6, "HSE06-D3(BJ)": 40.0}, {"member": "GaSe-type GaInS₂ (S–In–Ga–S from the bottom)", "r²SCAN+rVV10": 44.7, "LDA": 92.3, "HSE06-D3(BJ)": 36.4}, {"member": "HfSSe (Se–Hf–S from the bottom)", "note": "In rev-vdW-DF2 with spin–orbit coupling and LDA a gap is under 0.15 eV, or closed. So small a gap is rough, since the k-mesh and the smearing can move it by a few hundredths of an eV or more. Its own record lists a doubt.", "r²SCAN+rVV10": 127.0, "LDA": 228.6, "HSE06-D3(BJ)": 110.0}, {"member": "HfSSe (S–Hf–Se from the bottom)", "note": "In LDA a gap is under 0.15 eV, or closed. So small a gap is rough, since the k-mesh and the smearing can move it by a few hundredths of an eV or more. Its own record lists a doubt.", "r²SCAN+rVV10": 67.5, "LDA": 139.7, "HSE06-D3(BJ)": 51.5}, {"member": "HfSe₂", "r²SCAN+rVV10": 119.9, "LDA": 221.7, "HSE06-D3(BJ)": 102.8}, {"member": "MgBr₂", "r²SCAN+rVV10": 36.1, "LDA": 80.0, "HSE06-D3(BJ)": 29.3}, {"member": "PtSe₂", "r²SCAN+rVV10": 131.9, "LDA": 202.0, "HSE06-D3(BJ)": 123.3}, {"member": "SnSSe (Se–Sn–S from the bottom)", "r²SCAN+rVV10": 86.1, "LDA": 148.8, "HSE06-D3(BJ)": 72.5}, {"member": "SnSSe (S–Sn–Se from the bottom)", "note": "In rev-vdW-DF2, rev-vdW-DF2 with spin–orbit coupling, optB86b-vdW and LDA a gap is under 0.15 eV, or closed. So small a gap is rough, since the k-mesh and the smearing can move it by a few hundredths of an eV or more. Its own record lists a doubt.", "r²SCAN+rVV10": 96.9, "LDA": 175.7, "HSE06-D3(BJ)": 76.6}, {"member": "SnSe₂", "r²SCAN+rVV10": 85.2, "LDA": 143.0, "HSE06-D3(BJ)": 70.8}, {"member": "ZrSSe (Se–Zr–S from the bottom)", "note": "In rev-vdW-DF2 with spin–orbit coupling and LDA a gap is under 0.15 eV, or closed. So small a gap is rough, since the k-mesh and the smearing can move it by a few hundredths of an eV or more. Its own record lists a doubt.", "r²SCAN+rVV10": 132.2, "LDA": 241.0, "HSE06-D3(BJ)": 114.9}, {"member": "ZrSSe (S–Zr–Se from the bottom)", "note": "In rev-vdW-DF2 with spin–orbit coupling and LDA a gap is under 0.15 eV, or closed. So small a gap is rough, since the k-mesh and the smearing can move it by a few hundredths of an eV or more. Its own record lists a doubt.", "r²SCAN+rVV10": 65.8, "LDA": 139.8, "HSE06-D3(BJ)": 49.1}], "agreement": {"margin": 1.0, "all methods": {"on_each_member's_sign": {"agree": 15, "disagree": 0}, "on_each_pair's_order": {"agree": 97, "disagree": 6, "too_close_to_tell": 2}}, "LDA against r²SCAN+rVV10": {"on_each_member's_sign": {"agree": 15, "disagree": 0}, "on_each_pair's_order": {"agree": 99, "disagree": 2, "too_close_to_tell": 4}, "mean_difference": 67.8, "mean_absolute_difference_as_percent_of_the_mean_size": 86.4, "mean_absolute_difference_in_changes_between_members_as_percent_of_their_mean_size": 58.5}, "HSE06-D3(BJ) against r²SCAN+rVV10": {"on_each_member's_sign": {"agree": 15, "disagree": 0}, "on_each_pair's_order": {"agree": 100, "disagree": 1, "too_close_to_tell": 4}, "mean_difference": -13.0, "mean_absolute_difference_as_percent_of_the_mean_size": 16.6, "mean_absolute_difference_in_changes_between_members_as_percent_of_their_mean_size": 12.3}}}, {"quantity": "the barrier to sliding out of the lower hollow, in meV per cell"}, {"quantity": "the binding energy, in meV/Å²"}, {"quantity": "the spacing in the lower hollow, in Å", "methods_and_checks": ["Plane-wave PAW DFT in VASP, for free-standing layers with static nuclei, each in its method's own structure. Any values in HSE06 or the RPA are instead single points on the r²SCAN+rVV10 structures. Each layer's type of structure is assumed, and it may never have been made in that form. r²SCAN+rVV10's steps are 10% off measured ones in bilayers and 20% in thicker stacks, for BN and dichalcogenides. It puts MoS₂'s above those of WS₂, MoSe₂ and WSe₂, where the one study of all four puts it lowest. Barriers, binding energies and gaps weren't checked against measurements, and the one wall's width that was is 51% too large. "], "members": [{"member": "CdCl₂", "r²SCAN+rVV10": 3.097, "LDA": 2.923}, {"member": "CdI₂-type ZnBr₂", "note": "Its own record lists a doubt.", "r²SCAN+rVV10": 3.223, "LDA": 3.025}, {"member": "GaSe-type AlSe", "r²SCAN+rVV10": 3.251, "LDA": 3.013}, {"member": "GaSe-type GaInS₂ (S–Ga–In–S from the bottom)", "r²SCAN+rVV10": 3.143, "LDA": 2.936}, {"member": "GaSe-type GaInS₂ (S–In–Ga–S from the bottom)", "r²SCAN+rVV10": 3.107, "LDA": 2.884}, {"member": "HfSSe (Se–Hf–S from the bottom)", "note": "In rev-vdW-DF2 with spin–orbit coupling and LDA a gap is under 0.15 eV, or closed. So small a gap is rough, since the k-mesh and the smearing can move it by a few hundredths of an eV or more. Its own record lists a doubt.", "r²SCAN+rVV10": 3.197, "LDA": 2.966}, {"member": "HfSSe (S–Hf–Se from the bottom)", "note": "In LDA a gap is under 0.15 eV, or closed. So small a gap is rough, since the k-mesh and the smearing can move it by a few hundredths of an eV or more. Its own record lists a doubt.", "r²SCAN+rVV10": 3.151, "LDA": 2.947}, {"member": "HfSe₂", "r²SCAN+rVV10": 3.199, "LDA": 2.976}, {"member": "MgBr₂", "r²SCAN+rVV10": 3.254, "LDA": 3.058}, {"member": "PtSe₂", "r²SCAN+rVV10": 3.116, "LDA": 2.879}, {"member": "SnSSe (Se–Sn–S from the bottom)", "r²SCAN+rVV10": 3.151, "LDA": 2.875}, {"member": "SnSSe (S–Sn–Se from the bottom)", "note": "In rev-vdW-DF2, rev-vdW-DF2 with spin–orbit coupling, optB86b-vdW and LDA a gap is under 0.15 eV, or closed. So small a gap is rough, since the k-mesh and the smearing can move it by a few hundredths of an eV or more. Its own record lists a doubt.", "r²SCAN+rVV10": 3.085, "LDA": 2.824}, {"member": "SnSe₂", "r²SCAN+rVV10": 3.148, "LDA": 2.875}, {"member": "ZrSSe (Se–Zr–S from the bottom)", "note": "In rev-vdW-DF2 with spin–orbit coupling and LDA a gap is under 0.15 eV, or closed. So small a gap is rough, since the k-mesh and the smearing can move it by a few hundredths of an eV or more. Its own record lists a doubt.", "r²SCAN+rVV10": 3.181, "LDA": 2.947}, {"member": "ZrSSe (S–Zr–Se from the bottom)", "note": "In rev-vdW-DF2 with spin–orbit coupling and LDA a gap is under 0.15 eV, or closed. So small a gap is rough, since the k-mesh and the smearing can move it by a few hundredths of an eV or more. Its own record lists a doubt.", "r²SCAN+rVV10": 3.13, "LDA": 2.917}], "agreement": {"margin": 0.005, "all methods": {"on_each_member's_sign": {"agree": 15, "disagree": 0}, "on_each_pair's_order": {"agree": 83, "disagree": 12, "too_close_to_tell": 10}}, "LDA against r²SCAN+rVV10": {"on_each_member's_sign": {"agree": 15, "disagree": 0}, "on_each_pair's_order": {"agree": 84, "disagree": 11, "too_close_to_tell": 10}, "mean_difference": -0.226, "mean_absolute_difference_as_percent_of_the_mean_size": 7.1, "mean_absolute_difference_in_changes_between_members_as_percent_of_their_mean_size": 53.6}}}, {"quantity": "the gap in the hollow that is lower in r²SCAN+rVV10, in eV", "methods_and_checks": ["Plane-wave PAW DFT in VASP, for free-standing layers with static nuclei, each in its method's own structure. Any values in HSE06 or the RPA are instead single points on the r²SCAN+rVV10 structures. Each layer's type of structure is assumed, and it may never have been made in that form. r²SCAN+rVV10's steps are 10% off measured ones in bilayers and 20% in thicker stacks, for BN and dichalcogenides. It puts MoS₂'s above those of WS₂, MoSe₂ and WSe₂, where the one study of all four puts it lowest. Barriers, binding energies and gaps weren't checked against measurements, and the one wall's width that was is 51% too large. "], "members": [{"member": "CdCl₂", "r²SCAN+rVV10": 1.008, "HSE06": 1.363}, {"member": "CdI₂-type ZnBr₂", "note": "Its own record lists a doubt.", "r²SCAN+rVV10": 0.905, "LDA": 0.265, "HSE06": 1.252}, {"member": "GaSe-type AlSe", "r²SCAN+rVV10": 0.913, "LDA": 0.317, "HSE06": 1.262}, {"member": "GaSe-type GaInS₂ (S–Ga–In–S from the bottom)", "r²SCAN+rVV10": 0.851, "LDA": 0.247, "HSE06": 1.197}, {"member": "GaSe-type GaInS₂ (S–In–Ga–S from the bottom)", "r²SCAN+rVV10": 0.851, "LDA": 0.246, "HSE06": 1.196}, {"member": "HfSSe (Se–Hf–S from the bottom)", "note": "In rev-vdW-DF2 with spin–orbit coupling and LDA a gap is under 0.15 eV, or closed. So small a gap is rough, since the k-mesh and the smearing can move it by a few hundredths of an eV or more. Its own record lists a doubt.", "r²SCAN+rVV10": 0.766, "LDA": 0.085, "HSE06": 1.135}, {"member": "HfSSe (S–Hf–Se from the bottom)", "note": "In LDA a gap is under 0.15 eV, or closed. So small a gap is rough, since the k-mesh and the smearing can move it by a few hundredths of an eV or more. Its own record lists a doubt.", "r²SCAN+rVV10": 0.814, "LDA": 0.171, "HSE06": 1.157}, {"member": "HfSe₂", "r²SCAN+rVV10": 0.866, "LDA": 0.174, "HSE06": 1.218}, {"member": "MgBr₂", "r²SCAN+rVV10": 1.026, "LDA": 0.4, "HSE06": 1.382}, {"member": "PtSe₂", "r²SCAN+rVV10": 0.806, "LDA": 0.29, "HSE06": 1.142}, {"member": "SnSSe (Se–Sn–S from the bottom)", "r²SCAN+rVV10": 0.763, "LDA": 0.264, "HSE06": 1.17}, {"member": "SnSSe (S–Sn–Se from the bottom)", "note": "In rev-vdW-DF2, rev-vdW-DF2 with spin–orbit coupling, optB86b-vdW and LDA a gap is under 0.15 eV, or closed. So small a gap is rough, since the k-mesh and the smearing can move it by a few hundredths of an eV or more. Its own record lists a doubt.", "r²SCAN+rVV10": 0.496, "LDA": 0.033, "HSE06": 0.883}, {"member": "SnSe₂", "r²SCAN+rVV10": 0.772, "LDA": 0.297, "HSE06": 1.153}, {"member": "ZrSSe (Se–Zr–S from the bottom)", "note": "In rev-vdW-DF2 with spin–orbit coupling and LDA a gap is under 0.15 eV, or closed. So small a gap is rough, since the k-mesh and the smearing can move it by a few hundredths of an eV or more. Its own record lists a doubt.", "r²SCAN+rVV10": 0.769, "LDA": 0.227, "HSE06": 1.132}, {"member": "ZrSSe (S–Zr–Se from the bottom)", "note": "In rev-vdW-DF2 with spin–orbit coupling and LDA a gap is under 0.15 eV, or closed. So small a gap is rough, since the k-mesh and the smearing can move it by a few hundredths of an eV or more. Its own record lists a doubt.", "r²SCAN+rVV10": 0.792, "LDA": 0.224, "HSE06": 1.151}]}]}